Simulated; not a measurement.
{"formula": "Ce2Hf2O5S2", "space_group": "I4/mmm", "property": "effective masses", "method": {"name": "r²SCAN without spin–orbit coupling or phonons, as the bare bands' conductivity masses, averaged over each edge's carriers at 300 K", "program": "The DFT code and BoltzTraP2 26.3.1", "known_error": "We have no test on magnets or on bands as narrow as its holes', whose masses depend strongly on the functional, and whose real carriers often hop as small polarons."}, "notes": ["A carrier's mass is the harmonic mean over directions.", "The distance to the next band is the least at one k-point, among the states within 0.1 eV of the edge.", "The masses are averaged over magnetic domains.", "A density-of-states mass is that of one band with both spins which would hold as many carriers.", "The moments are held in their order, which a real crystal may have lost at 300 K. Another order, even of nearly the same energy, can halve or double a heavy mass.", "Values are capped at 50 mₑ. A heavier mass is only rough, and the interpolation's noise can make it far too light.", "Coordinates of k are in the reciprocal axes of the conventional cell.", "The remaining notes are on the crystal's structure and ground state.", "r²SCAN leaves the 4f electron of trivalent Ce at the Fermi level, which can make an insulator a metal. A partly filled 4f shell has several states in r²SCAN, and a calculation can end in one that is up to 0.1 eV per atom above the lowest.", "Beside the open 4f shell of trivalent Ce, Eu or Yb, the gap in r²SCAN usually opens at the 4f levels, and was 4 to 8 times too narrow in our tests on five oxides.", "r²SCAN can choose the wrong magnetic order, or give one to a crystal that really has none."], "caution": "Some of these results are doubtful; see the notes after them.", "structure": {"cell": {"a": 3.999, "c": 24.042}, "sites": [["Ce", "4e", 0, 0, 0.3293], ["Hf", "4e", 0, 0, 0.0805], ["O", "2a", 0, 0, 0], ["O", "8g", 0, 0.5, 0.1029], ["S", "4e", 0, 0, 0.2046]], "relaxed_in": "r²SCAN", "starting_structure": "a calculated one from the Alexandria database"}, "values": {"electron_mass_mₑ": 0.89, "electron_masses_by_direction_mₑ": {"in the ab plane": 0.59, "along c": "over 50"}, "electron_density_of_states_mass_mₑ": 0.9, "effective_density_of_conduction_states_at_300_K_per_cm3": 2.1e+19, "conduction_bottom_at": "zone-boundary point k = (0, 0, 1)", "distance_to_the_next_conduction_band_of_its_spin_eV": 0.2, "distance_to_the_conduction_bottom_of_the_other_spin_eV": 0.17, "hole_mass_mₑ": 4.4, "hole_masses_by_direction_mₑ": {"in the ab plane": 2.9, "along c": "over 50"}, "hole_density_of_states_mass_mₑ": 2.9, "effective_density_of_valence_states_at_300_K_per_cm3": 1.3e+20, "valence_top_at": "zone-boundary point k = (0, 0, 1)", "distance_to_the_next_valence_band_of_its_spin_eV": 0.01, "distance_to_the_valence_top_of_the_other_spin_eV": 2.04}, "ground_state": {"method": "r²SCAN", "program": "dft", "energy_above_hull_meV_per_atom": 0, "magnetic_order": "ferromagnetic", "kind_of_order_is_decided_in_this_method": false}, "notes_on_the_results": {"notes": ["Electrons, whose edge lies at the zone-boundary point k = (0, 0, 1): 0.59 mₑ in the ab plane and 260 along c, with a harmonic mean of 0.89. Their density-of-states mass, that of one band with both spins which would hold as many carriers as all their valleys do, is 0.90 mₑ. At the edge's own wavevector, the next band of its spin lies 0.28 eV higher. Among the states within 0.1 eV of the edge, that vertical distance falls to about 0.20 eV. The other spin's edge lies about 0.17 eV higher.", "Holes, whose edge lies at the zone-boundary point k = (0, 0, 1): 2.93 mₑ in the ab plane and 44000 along c, with a harmonic mean of 4.40. Their density-of-states mass, that of one band with both spins which would hold as many carriers as all their valleys do, is 2.92 mₑ. At the edge's own wavevector, the next band of its spin lies 0.06 eV lower. Among the states within 0.1 eV of the edge, that vertical distance falls to about 0.01 eV. The other spin's edge lies about 2.04 eV lower.", "The gap of these bands, 0.40 eV, is well under HSE06's, 2.49, so their edges may be other states than the real ones, or have other shapes.", "The conduction band may be cerium's 4f, which r²SCAN misplaces."]}, "run_times": {"this_property": ["r²SCAN single point with band energies, 6 runs (11 atoms, 200 k-points, spin-polarised): from 75 s (bands at 320 k-points) to 2.8 min (bands at 90 k-points) on 16 vCPUs, summing to 12 min.", "r²SCAN single point with band energies (11 atoms, 200 k-points, bands at 1 k-point, spin-polarised): 9.3 min on 4 vCPUs (Intel Xeon).", "BoltzTraP2, band interpolation and Boltzmann transport (11 atoms, 9 bands, 233 irreducible k-points): 18 s on 4 vCPUs (Intel Xeon).", "Together these used 3.8 vCPU-hours."]}}